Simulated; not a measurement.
{"formula": "Sc6IrBi2", "space_group": "P-62m", "property": "magnetic ground state among collinear orders", "method": {"name": "r²SCAN", "program": "dft", "known_error": "On metals with no moment on V to Ni or in an f shell in our tests, it told rightly whether a magnet has a net moment or is an antiferromagnet in 4 of 7, gave moments to 7 of 18 that have no magnetic order, and made weak magnets' moments several times too large. Its competing phases and elements may have used any of our builds. Put on one zero, their energies agreed within 0.13 meV per atom in nine of ten, but about one magnetic run in fifty ended in another state."}, "notes": ["The moments are spins alone, and a site's is that within a sphere whose radius is about 0.4 of its atom's shortest bond.", "A label such as Sc1 counts that element's sites, in the structure's order.", "The values with spin–orbit coupling rest on a further run, with no atom moved and the spins started along c. All the others leave it out.", "The polarisation is averaged over about 0.1 eV."], "caution": "Some of these results are doubtful; see the notes after them.", "structure": {"cell": {"a": 7.794, "c": 3.987}, "sites": [["Sc", "3f", 0.385, 0, 0], ["Sc", "3g", 0.7654, 0, 0.5], ["Ir", "1a", 0, 0, 0], ["Bi", "2d", "1/3", "2/3", 0.5]], "relaxed_in": "r²SCAN", "starting_structure": "a calculated one from the Alexandria database"}, "values": {"magnetic_order": "ferromagnetic", "kind_of_order_is_decided_in_this_method": true, "net_moment_μB_per_formula_unit": 3.03, "magnetisation_T": 0.17, "site_moments_μB": {"Sc1": 0.32, "Sc2": 0.22, "Ir": 0.12}, "spin_polarisation_at_fermi_level_percent": 34, "with_spin_orbit": {"sizes_of_spin_moments_μB": {"Sc": {"from": 0.22, "to": 0.32}}, "net_spin_moment_μB_per_formula_unit": 3.0}, "without_it_on_the_same_k_points": {"sizes_of_spin_moments_μB": {"Sc": 0.27}, "net_spin_moment_μB_per_formula_unit": 3.02}, "list_of_orders": [{"order": "parallel spins", "energy_meV_per_magnetic_atom": 0}, {"order": "parallel spins (0.2 μB on only half of the Sc)", "energy_meV_per_magnetic_atom": 6.8}, {"order": "spins opposed in 2/3 of the Sc2–Sc2 pairs at 5.29 Å (0.2 μB on only 2/3 of the Sc)", "energy_meV_per_magnetic_atom": 7.3}, {"order": "no moments", "energy_meV_per_magnetic_atom": 16.7}]}, "ground_state": {"method": "r²SCAN", "program": "dft", "energy_above_hull_meV_per_atom": 1}, "notes_on_the_results": {"notes": ["By their coarse meshes of k-points, the list's energies can be several meV off.", "DFT often gives a metal weak moments that the real one lacks, so this one's may not be real.", "This is the lowest state found from seven collinear starts. The list's distances and energies, per Sc, are from rougher runs with fewer k-points, on the structure relaxed from parallel spins. With the two compared states relaxed and with the full k-points, the best other state (spins opposed in all of the pairs at 5.29 Å) lies 4.3 meV per Sc higher.", "The best other state has relaxed into a structure that differs from the ground state's by a strain of up to 0.9% and shifts of up to 0.11 Å. A start with parallel spins that is relaxed from there reaches no clearly lower form."]}}